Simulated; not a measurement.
{"formula": "NiAl2Br8", "space_group": "C2/c", "property": "magnetic ordering temperature, exchange couplings and magnons", "method": {"name": "r²SCAN+U+rVV10 (U = 2.4 eV on Ni) fit to collinear orders' energies, with a classical Monte Carlo", "program": "The DFT code and UppASD 6.0.2", "known_error": "On oxides and fluorides with a U it was mostly too low, and came within a quarter of the measured ordering temperature for 7 of 9 in our first test but only 1 of 11 in a second, where it gave 0.1 to 2 times the measured one, and it was far too high for a ferromagnetic iodide."}, "notes": ["These values belong to the calculated collinear order, which may well not be the real one, and another order would have others.", "The couplings are from the energies of collinear orders, with the relaxed crystal held. 11 runs were made, in cells of up to 44 atoms. The k-meshes have 12 to 18 points.", "The model leaves out anisotropy, which can hold a collinear order against a small gain.", "The Curie–Weiss temperature is much rougher than an ordering temperature, and can have the wrong sign where couplings compete.", "A coupling's neighbours are the number of such pairs that an atom of its first site has, on average.", "With the same couplings, quantum spins S would have mean-field and Curie–Weiss temperatures (S + 1)/S times as large as these classical ones.", "With a U the couplings and magnons may still be too strong. Classical spins order too low, which can hide that in the temperature.", "The remaining notes are on the crystal's structure and ground state.", "In our tests on five chlorides and bromides, the gap in r²SCAN with a U was up to 1.5 eV too narrow.", "r²SCAN+U+rVV10 can choose the wrong magnetic order, or give one to a crystal that really has none."], "caution": "Some of these results are doubtful; see the notes after them.", "structure": {"cell": {"a": 17.952, "b": 7.837, "c": 12.22, "beta": 131.64}, "sites": [["Ni", "4e", 0, -0.0019, 0.25], ["Al", "8f", 0.0861, 0.2506, 0.5323], ["Br", "8f", 0.0745, 0.2285, 0.1969], ["Br", "8f", 0.0861, 0.2472, 0.7234], ["Br", "8f", 0.1557, 0.0048, 0.5226], ["Br", "8f", 0.1659, 0.4901, 0.5567]], "relaxed_in": "r²SCAN+U+rVV10 (U = 2.4 eV on Ni)", "starting_structure": "a calculated one from the Alexandria database"}, "values": {"neel_temperature_K": null, "mean_field_temperature_K": null, "curie_weiss_temperature_K": -1.3, "model_keeps_the_order": false, "magnon_bandwidth_meV": null, "mean_spins_with_what_they_induce_μB": {"Ni": 2.0}, "chief_couplings": [{"pair": "Ni–Ni", "distance_Å": 6.11, "neighbours": 2, "spins": "opposed", "J_meV": 0.03}, {"pair": "Ni–Ni", "distance_Å": 7.75, "neighbours": 2, "spins": "opposed", "J_meV": -0.09}, {"pair": "Ni–Ni", "distance_Å": 7.78, "neighbours": 2, "spins": "opposed", "J_meV": -0.08}, {"pair": "Ni–Ni", "distance_Å": 7.84, "neighbours": 2, "spins": "parallel", "J_meV": -0.03}]}, "ground_state": {"method": "r²SCAN+U+rVV10", "program": "dft", "energy_above_hull_meV_per_atom": 10, "magnetic_order": "antiferromagnetic", "kind_of_order_is_decided_in_this_method": false}, "notes_on_the_results": {"notes": ["They are fitted to E = −Σ J e·e over pairs of unit vectors, so a positive J favours parallel spins. There are 4 couplings, out to 7.8 Å, which take in those of longer bonds. The fit misses the energies by 0.01 meV per spin, where those energies span 0.41 meV per spin. One of the orders lies 0.06 meV per spin below the calculated order.", "All of one atom's couplings add up to: Ni +0.22 meV. In such a sum each counts as positive where it favours this order. In the model, parallel spins lie 0.28 meV per spin above this order, with the structure held.", "Cooled in UppASD, the model ends in another collinear order, 0.07 meV per spin below this order. That gain is 37.0% of the cooled state's energy. In that state the Ni–Ni pairs at 6.11 Å that are opposed in this order have a mean cosine of +1.00.", "In a classical Monte Carlo (UppASD) the cooled state orders at 0.87 K, against 1.4 K in mean field. Since that state isn't the collinear order that was calculated, neither of its temperatures is given as a value.", "The remaining notes are on the crystal's structure and ground state.", "The crystal's relaxation moved far from the starting structure.", "The magnetic order is undecided, since the lowest states are too close to rank with confidence."]}, "run_times": {"this_property": ["r²SCAN+U+rVV10 single point, 11 runs (spin-polarised): from 14 s to 57 s (both of those: 22 atoms, 18 k-points) on 16 vCPUs, summing to 5.2 min.", "UppASD, classical Heisenberg Monte Carlo temperature scan with the model's ground state (2 spins and 8 couplings per cell, supercells of some thousands of spins): 20 s on 16 vCPUs (Intel Xeon).", "Together these used 88 vCPU-minutes."]}}